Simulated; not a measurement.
{"formula": "BaZn3In2O7", "space_group": "P6_3mc", "property": "elastic stiffness", "method": {"name": "r²SCAN, from the stresses under small strains with the atoms relaxed, at 0 K", "program": "dft", "known_error": "In our tests of r²SCAN on semiconductors and insulators without moments, the bulk modulus was typically 6% from the measured one (167 crystals), and the shear modulus 4%, mostly too high (57)."}, "notes": ["The remaining notes are on the crystal's structure and ground state.", "The gap of an oxide of Zn, Cd, In or tetravalent Sn in r²SCAN is often half the real one."], "caution": "Some of these results are doubtful; see the notes after them.", "values": {"bulk_modulus_GPa": null, "shear_modulus_GPa": null, "young_modulus_GPa": null, "poisson_ratio": null, "elastically_stable": null, "elastic_constants_GPa": null, "density_g_per_cm3": 6.2}, "structure": {"cell": {"a": 6.354, "c": 10.337}, "sites": [["Ba", "2b", "1/3", "2/3", 0], ["Zn", "6c", 0.1766, 0.8234, 0.3407], ["In", "2a", 0, 0, 0.0982], ["In", "2b", "1/3", "2/3", 0.6567], ["O", "2a", 0, 0, 0.2985], ["O", "6c", 0.1744, 0.8256, 0.5313], ["O", "6c", 0.4921, 0.5079, 0.7824]], "relaxed_in": "r²SCAN", "starting_structure": "a calculated one from the Open Quantum Materials Database"}, "ground_state": {"method": "r²SCAN", "program": "dft", "energy_above_hull_meV_per_atom": 28, "magnetic_order": "none"}, "notes_on_the_results": {"notes": ["A strain of about 1% moves atoms by up to 0.45 Å, and that cell ends about 2 meV per atom below the relaxed crystal. So the crystal is unstable, or only a small barrier keeps it from a lower structure, and there are no reliable elastic constants. Atoms of the site O3, counting that element's sites in the structure's order, move furthest, one of them roughly along [1−11], under the strain ε₁ = −0.3%, ε₂ = −0.8%, ε₄ = −0.8%, ε₅ = +1.3%, ε₆ = −0.9% (x along a and y in the plane of a and b).", "A linear fit to the stresses all the same gives, in GPa, C₁₁ = 76.3, C₁₂ = 77.8, C₁₃ = 71.6, C₃₃ = 179, C₄₄ = 35.9 (atoms relaxed under strains of about 1%, x along a and y in the plane of a and b). By those the crystal would be mechanically unstable, but such a fit can't show that it is. These numbers may be far off, and don't count as results.", "That fit includes the lower structure's stress, so its numbers aren't this crystal's."]}, "run_times": {"this_property": ["r²SCAN relaxation in a fixed cell for the elastic constants, 4 runs (26 atoms, 75 k-points): from 18 s (6 steps) to 56 s (8 steps) on 16 vCPUs (AMD EPYC), summing to 2.4 min."]}}